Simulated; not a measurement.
{"formula": "Ni2RhPt3", "space_group": "Cmmm", "property": "plasma frequency and Fermi velocity", "method": {"name": "r²SCAN", "program": "The DFT code and BoltzTraP2 26.3.1", "known_error": "In our tests on 28 metals, its plasma frequencies missed the measured ones by 13% in the median and were mostly too high, most of all in the magnets Fe and FeSn, at 1.7 and 2.6 times the measured."}, "notes": ["The sums over the Fermi surface are at 300 K, without spin–orbit coupling. The plasma frequency is Drude's, unscreened. All electrons are taken to have one mean free path λ, which isn't calculated. Correlations that make electrons heavier are left out.", "These are the figures of the magnetic order that is given, and can change much with that order.", "The remaining notes are on the crystal's structure and ground state.", "The magnetic orders were compared without spin–orbit coupling, which is strong on Rh, and can change which is lowest.", "r²SCAN can give a metal moments that are too large, or that the real one lacks, and can choose the wrong order."], "caution": "Some of these results are doubtful; see the notes after them.", "structure": {"cell": {"a": 3.836, "b": 11.504, "c": 7.44}, "sites": [["Ni", "2a", 0, 0, 0], ["Ni", "2d", 0, 0, 0.5], ["Ni", "4i", 0, 0.3323, 0], ["Rh", "4j", 0, 0.3335, 0.5], ["Pt", "4l", 0, 0.5, 0.2408], ["Pt", "8n", 0, 0.1655, 0.2394]], "relaxed_in": "r²SCAN", "starting_structure": "a calculated one from the Alexandria database"}, "values": {"plasma_frequency_eV": 5.5, "rms_fermi_velocity_1e5_m_per_s": 3.93, "resistivity_times_mean_free_path_1e-16_ohm_m2": 7.62, "lowest_plasma_frequency_eV": 5.27, "highest_plasma_frequency_eV": 5.77, "resistivity_times_mean_free_path_along_best_axis_1e-16_ohm_m2": 7.33, "resistivity_times_mean_free_path_along_worst_axis_1e-16_ohm_m2": 8.06, "spin_polarisation_of_current_percent": 13}, "ground_state": {"method": "r²SCAN", "program": "dft", "energy_above_hull_meV_per_atom": 17, "magnetic_order": "ferromagnetic"}, "notes_on_the_results": {"notes": ["The plasma frequency is 5.77 eV along a, 5.45 along b and 5.27 along c, with a root mean square of 5.50.", "The resistivity times λ is 7.33 × 10⁻¹⁶ Ω m² along a, 7.52 along c and 8.06 along b, with a harmonic mean of 7.62.", "The mean plasma frequency is 4.13 eV for the majority spin and 3.64 eV for the minority spin, which add in squares. In these sums the two spins have 0.26 and 0.76 states per eV and atom, with root-mean-square velocities of 5.81 and 3.02 × 10⁵ m/s. With one relaxation time, the current's spin polarisation is 13%, in favour of the majority spin.", "A check of the slopes at some points suggests that the interpolation makes the plasma frequency about 3% too low."]}, "run_times": {"this_property": ["r²SCAN single point with band energies, 54 runs (12 atoms, 600 k-points, spin-polarised): from 39 s to 3.1 min (both of those: bands at 347 k-points) on 16 vCPUs (Intel Xeon), summing to 59 min.", "BoltzTraP2, band interpolation and Boltzmann transport, 4 runs (12 atoms, 26 bands): from 15 s (204 irreducible k-points) to 33 s (1,367 irreducible k-points) on 4 vCPUs (AMD EPYC), summing to 92 s.", "BoltzTraP2, band interpolation and Boltzmann transport, 2 runs (12 atoms, 26 bands): 62 s (3,753 irreducible k-points) and 7.7 min (10,413 irreducible k-points) on 32 vCPUs (AMD EPYC).", "Together these used 20 vCPU-hours."]}}